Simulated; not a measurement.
{"formula": "SnSe", "space_group": "Pnma", "property": "an insulator's quasiparticle gap, as photoemission measures it", "method": {"name": "a repeat of G₀W₀, starting from the crystal as relaxed in r²SCAN+rVV10", "program": "VASP 6.6.1", "settings": {"start": "r²SCAN"}, "as_run": ["G₀W₀ was repeated only on a coarser k-mesh and with the smaller bases, with no estimate of the repeat's own error. The corrections for finer meshes and for the largest basis are our DFT code's in both results, and are unchecked."], "by_quantity": ["band gap, least direct gap: G₀W₀ from r²SCAN"], "the_first_calculation_in_general": "One step of many-body perturbation theory corrects a starting functional's band edges for screened exchange and correlation. Excitons, phonons and spin–orbit coupling, which usually lower absorption edges, are left out. Started from r²SCAN it averaged 0.1 eV above 24 simple solids' measured gaps, and started from HSE06 0.3, scattering by 0.2. From r²SCAN, shallow filled d levels left gaps too narrow, by 1.4 eV in CuCl and 0.5 in ZnO, probably partly because our basis is incomplete. Our DFT code calculates the quasiparticle levels. Our own scripts extrapolate them in plane waves and k-points, interpolate the corrections onto the crystal's denser bands, and for heavy atoms may estimate spin–orbit coupling from its effect in r²SCAN."}, "caution": "Some of these results are doubtful; see the notes after them.", "structure": {"cell": {"a": 11.528, "b": 4.121, "c": 4.576}, "sites": [["Sn", "4c", 0.1179, 0.25, 0.1161], ["Se", "4c", 0.3536, 0.25, 0.0145]], "relaxed_in": "r²SCAN+rVV10", "starting_structure": "a calculated one from the Materials Project"}, "values": {"band_gap_by_G₀W₀_from_r²SCAN_in_eV": 1.3, "least_direct_gap_by_G₀W₀_from_r²SCAN_in_eV": 1.55, "excess_of_the_least_direct_gap_over_the_band_gap_by_G₀W₀_from_r²SCAN_in_eV": 0.25}, "notes_on_the_results": {"notes": ["VASP repeated G₀W₀ from r²SCAN on the ground state's structure, with its own PAW files, on 4 k-points. A band edge lies off that mesh, so the two codes are taken to differ there as they do on it. VASP also repeated the runs that extrapolate the basis, up to a cutoff of 165 eV in the screening, on a coarse mesh. The corrections for finer meshes and higher cutoffs are our DFT code's.", "Band gap by G₀W₀: 1.30 eV with VASP's runs in place of those of our DFT code, against 1.28 from our DFT code alone. The least direct gap is 1.55 eV, against 1.52.", "G₀W₀ was repeated only on a coarser k-mesh and with the smaller bases, with no estimate of the repeat's own error. The corrections for finer meshes and for the largest basis are our DFT code's in both results, and are unchecked."]}, "run_times": {"this_calculation": ["VASP, G₀W₀@r²SCAN quasiparticle energies with their ground state, 3 runs (8 atoms, 4 k-points): from 4.2 min (592 bands, 100 eV screening cutoff) to 9.3 min (1,136 bands, 165 eV screening cutoff) on 16 vCPUs (AMD EPYC), summing to 21 min."]}}